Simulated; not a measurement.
{"formula": "Ba3SrO4", "space_group": "Pm-3m", "property": "elastic stiffness", "method": {"name": "r²SCAN, from the stresses under strains of about 1% with the atoms relaxed, at 0 K", "program": "dft", "known_error": "In our tests of r²SCAN on semiconductors and insulators without moments, the bulk modulus was typically 6% from the measured one (167 crystals), and the shear modulus 4%, mostly too high (57)."}, "notes": ["The constants are the independent ones, in Voigt's notation.", "The first three moduli are a polycrystal's, as Hill's means of Reuss's and Voigt's bounds, and they give the sound speeds and the Debye temperature. The hydrostatic bulk modulus is a single crystal's, in the limit of zero pressure. The minimum conductivity is Cahill's estimate of what vibrations alone would carry in the same solid fully disordered, at high temperature, and isn't the crystal's.", "An elastically stable crystal can still have unstable vibrations.", "The remaining notes are on the crystal's structure and ground state.", "The gap in r²SCAN is typically 20 to 30% too narrow, by our tests."], "caution": "The crystal's structure or ground state is in some doubt; see the notes after the results.", "structure": {"cell": {"a": 5.462}, "sites": [["Ba", "3c", 0, 0.5, 0.5], ["Sr", "1a", 0, 0, 0], ["O", "1b", 0.5, 0.5, 0.5], ["O", "3d", 0.5, 0, 0]], "relaxed_in": "r²SCAN", "starting_structure": "a calculated one from the Materials Project"}, "values": {"bulk_modulus_GPa": 79.1, "shear_modulus_GPa": 41.0, "young_modulus_GPa": 105, "poisson_ratio": 0.28, "elastically_stable": true, "elastic_constants_GPa": {"C11": 140, "C12": 48.5, "C44": 38.0}, "density_g_per_cm3": 5.74, "hydrostatic_bulk_modulus_GPa": 79.1, "bulk_modulus_bounds_GPa": [79.1, 79.1], "shear_modulus_bounds_GPa": [40.9, 41.2], "universal_anisotropy_index": 0.04, "bulk_over_shear_modulus": 1.93, "young_moduli_along_x_y_z_GPa": [115, 115, 115], "linear_compressibilities_along_x_y_z_per_TPa": [4.21, 4.21, 4.21], "longitudinal_sound_speed_km_per_s": 4.83, "transverse_sound_speed_km_per_s": 2.67, "mean_sound_speed_km_per_s": 2.98, "debye_temperature_K": 325, "minimum_lattice_thermal_conductivity_W_per_m_K": 0.76}, "ground_state": {"method": "r²SCAN", "program": "dft", "energy_above_hull_meV_per_atom": 36, "magnetic_order": "none"}, "notes_on_the_results": {"notes": ["The remaining notes are on the crystal's structure and ground state.", "Another structure of this formula, one from Alexandria in space group Cmmm, lies 13 meV per atom below the crystal."]}, "run_times": {"this_property": ["r²SCAN relaxation in a fixed cell for the elastic constants, 2 runs (8 atoms, 108 k-points, 1 step): 10 s each on 4 vCPUs (AMD EPYC)."]}}